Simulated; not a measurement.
{"material": "amorphous SiO₂/largely crystalline HfO₂ with an oxide layer of 50% Ba and 50% La, at 3.6×10¹⁴ cations/cm²", "family": "thinner and thicker dipole layers between amorphous silica and largely crystalline hafnia", "design": {"dopant": "La", "codopant": "Ba", "share": 50, "cations": 4}, "added_cations_1e14_per_cm2": {"Ba": 1.81, "La": 1.81}, "method": "Learned potentials made this structure. NEP89 quenched the two films, and PET-MAD relaxed them, and then, with every mass set to 25 u, melted the middle of the stack at 5000 K, held it at 3200 K for 4.5 ps, cooled it to 1400 K in 9 ps and then to 100 K, and relaxed it. r²SCAN at 500 eV (PAW, Γ point, dipole correction) then relaxed it for up to 12 steps, towards 0.12 eV/Å. Atoms tagged 0 stayed where the potentials put them, and those tagged 2 moved as one body. The undoped stacks' and crystalline oxides' values were calculated beforehand in the DFT code, with the same PAW files. A threshold shift is the vacuum step of a blank, which is the same stack with a layer of HfO₂, less this stack's. The blank's layer has as many cations as this one. What HSE06 adds to the blank is taken from a blank with eight. No cell was tested for whether bonds still join the silica to the hafnia.", "check_against_measurements": "At this dose the method failed its check. With La, Al and Y, mean shifts from the blank were 0.165 V off, where predicting no shift gives 0.166, though the three came out in the measured order. From the stack with no layer, which wasn't the check's zero, they were 0.05 V off. The measured values were interpolated or scaled from other doses, and the other elements and quantities are unchecked at this one. No measured shift was compared for Ba. Measured with La alone, in other stacks: −55 mV for each 10¹⁴/cm² (Suarez-Segovia et al., IEEE Electron Device Letters), and −0.35 V from a cap of unknown dose (Sato et al., VLSI Symposium 2008).", "limits": "There is no silicon channel, gate metal or fixed charge, and the layer was put at the interface by hand. The potentials have no explicit long-range electrostatics. PET-MAD's energies favour large dipoles more than r²SCAN's do, so it probably exaggerates differences between layers. The slab's free faces can set its gap. The melt's height is fixed by an assumed volume for each oxide, which the added thickness mostly repeats.", "note": "This is one small glass. Its step scatters from glass to glass by 0.6 to 1.2 V, depending on the layer, so only the mean of many is a prediction. A state's shares are as the DFT code divides it among the atoms, and another division would give other shares.", "zero_of_the_shifts": "The blank only adds HfO₂ to HfO₂, which should shift nothing, yet its vacuum step lies 0.21 ± 0.05 V from that of the stack with no layer, for an unknown cause. So the zero of these shifts is unsure by about that much, and those from the blank were mostly more negative than the measured ones.", "threshold_shift_of_all_cells_V": {"mean": -0.642, "standard_error": 0.069, "cells": 128, "mean_from_the_stack_with_no_layer": -0.429}, "r2SCAN": {"vacuum_step_hafnia_less_silica_eV": -0.807, "slab_gap_eV": 4.208, "highest_filled_state_shares": {"Si": 0.0, "O": 0.94, "Hf": 0.06, "Ba": 0.0, "La": 0.0}, "lowest_empty_state_shares": {"Si": 0.01, "O": 0.42, "Hf": 0.54, "Ba": 0.01, "La": 0.02}, "threshold_shift_V": -1.408, "largest_force_left_eV_per_angstrom": 0.109, "dopants": {"Ba": {"effective_coordination_number": 6.81, "oxygen_bond_angstrom": 2.831, "share_of_its_oxygens_on_Si": 0.5, "share_of_its_oxygens_on_Hf": 0.64}, "La": {"effective_coordination_number": 5.09, "oxygen_bond_angstrom": 2.414, "share_of_its_oxygens_on_Si": 0.64, "share_of_its_oxygens_on_Hf": 0.36}}, "Si_O_Si_bridges": 44, "oxygens_on_one_Si": 8, "O_O_bonds": 0}, "structure_from_the_learned_potentials": {"cell_angstrom": [10.5, 10.5, 28.0], "elements": "Si O Si Si Si O O Si O O Si O O O O O Si O Si O O O O Si O Si Si O O O O Si O O O Si Si Si O O O Si Si Si Si O Si O O O O O O Si O O Si O O O O O O O O O Si O O Si O O Hf Hf O O O O Hf O Hf O O O O O O O Hf O O O O Hf Hf O O O Hf Hf O O Hf Hf O O O Hf O O O O O O O Hf Hf O Hf O O O O O O O O Hf O Hf O Hf Hf O O Hf O Hf O Hf O Hf Hf O Ba O O O Ba La La O O", "tags": "000101000001100001110101011000110100001110110110101011000011010011101011212221211122111211212222122122212211221122212211112211121211211221221111111111111", "positions_angstrom": [[4.517, 4.554, 6.153], [3.075, 4.313, 6.846], [4.161, 9.939, 6.17], [6.687, 8.296, 12.242], [8.043, 7.101, 6.235], [4.412, 0.642, 10.164], [4.951, 3.144, 5.496], [3.866, 0.668, 8.651], [1.1, 3.578, 8.513], [8.564, 9.489, 8.601], [5.426, 1.963, 6.513], [9.002, 0.115, 11.02], [9.436, 0.714, 13.832], [9.339, 2.092, 8.241], [1.422, 2.11, 6.405], [8.844, 5.83, 5.639], [1.598, 0.598, 6.986], [4.0, 9.82, 15.064], [4.041, 0.497, 11.72], [6.931, 8.889, 10.687], [9.036, 8.365, 6.297], [5.601, 3.381, 13.081], [6.899, 2.22, 7.079], [7.173, 2.997, 13.205], [2.257, 0.732, 8.464], [4.51, 6.147, 10.748], [8.478, 9.279, 10.213], [7.51, 6.721, 7.733], [4.508, 1.939, 7.867], [8.569, 0.456, 6.344], [9.912, 7.462, 13.514], [9.239, 7.1, 12.089], [5.689, 4.797, 7.26], [4.204, 4.703, 11.411], [2.621, 10.382, 5.95], [6.006, 6.187, 8.032], [9.541, 4.578, 6.354], [8.461, 1.982, 6.86], [3.115, 7.019, 10.583], [5.598, 6.028, 9.587], [9.416, 8.056, 10.78], [9.264, 9.726, 7.134], [4.057, 3.524, 12.601], [3.354, 7.998, 11.916], [1.624, 3.633, 6.96], [3.116, 9.607, 11.764], [8.486, 0.346, 12.561], [5.227, 0.574, 5.698], [5.066, 7.436, 11.766], [0.638, 4.596, 6.095], [0.263, 3.533, 12.901], [5.017, 7.252, 7.311], [9.974, 5.689, 11.719], [5.383, 9.917, 14.267], [9.304, 4.631, 7.988], [4.519, 5.859, 5.162], [5.155, 7.275, 5.684], [0.322, 10.137, 7.179], [5.872, 8.384, 13.78], [5.191, 0.123, 12.781], [6.736, 7.377, 5.301], [1.95, 2.726, 17.136], [4.384, 8.617, 5.263], [4.37, 9.854, 7.809], [7.614, 6.939, 12.383], [9.734, 3.438, 10.428], [9.653, 4.076, 11.903], [8.979, 3.137, 5.838], [10.327, 0.379, 18.748], [10.008, 3.449, 8.873], [3.488, 1.989, 12.175], [8.109, 4.041, 12.406], [3.733, 2.993, 21.318], [1.954, 6.811, 18.523], [8.976, 1.582, 20.833], [3.735, 1.621, 22.792], [1.986, 4.111, 21.016], [0.217, 8.165, 19.182], [0.234, 2.996, 21.314], [7.368, 7.963, 19.191], [5.973, 1.243, 18.781], [5.235, 7.824, 16.869], [5.482, 1.582, 20.832], [3.731, 6.88, 22.763], [0.249, 2.856, 19.149], [9.8, 2.079, 16.609], [7.191, 2.875, 19.333], [1.988, 9.367, 21.004], [5.464, 7.029, 18.66], [7.415, 1.564, 12.486], [7.234, 4.441, 22.837], [6.775, 5.544, 18.201], [3.73, 4.438, 22.838], [0.237, 8.251, 21.284], [5.482, 5.589, 22.402], [8.982, 4.108, 21.022], [7.841, 9.389, 12.933], [3.739, 9.677, 22.822], [8.986, 0.326, 22.41], [9.106, 9.232, 18.415], [5.481, 4.109, 21.026], [0.236, 4.441, 22.831], [7.236, 8.247, 21.288], [3.581, 3.97, 17.735], [0.233, 6.881, 22.756], [5.479, 6.836, 20.81], [3.749, 2.537, 19.128], [8.733, 6.102, 18.779], [5.491, 9.365, 21.007], [1.986, 6.84, 20.806], [10.396, 4.839, 15.475], [2.232, 7.782, 16.854], [7.231, 1.623, 22.794], [0.238, 9.678, 22.822], [0.236, 1.622, 22.783], [8.921, 1.99, 18.606], [3.738, 8.248, 21.286], [7.231, 6.881, 22.765], [7.097, 4.166, 16.562], [3.659, 8.171, 19.104], [0.233, 5.589, 18.677], [8.865, 9.818, 16.489], [8.978, 6.837, 20.807], [7.24, 9.678, 22.828], [8.813, 4.2, 17.78], [3.878, 5.648, 18.773], [7.68, 0.218, 18.918], [1.985, 5.589, 22.395], [2.13, 5.214, 17.045], [7.231, 2.994, 21.319], [2.123, 0.074, 17.243], [8.287, 1.054, 15.622], [8.983, 5.588, 22.397], [8.995, 7.353, 17.31], [7.166, 1.965, 17.112], [5.489, 0.326, 22.411], [1.989, 1.584, 20.831], [0.343, 4.12, 17.216], [8.986, 9.366, 21.005], [1.989, 0.327, 22.408], [4.756, 0.026, 18.01], [1.673, 1.32, 18.648], [3.606, 9.234, 17.016], [5.089, 3.957, 16.508], [1.334, 1.661, 14.692], [7.573, 2.938, 14.772], [2.77, 7.347, 13.221], [7.129, 5.715, 15.367], [4.578, 6.23, 14.94], [8.186, 7.764, 15.194], [1.091, 5.625, 13.847], [3.092, 4.083, 13.742], [6.597, 0.075, 15.051]]}, "structure_after_r2SCAN": {"cell_angstrom": [10.5, 10.5, 28.0], "elements": "Si O Si Si Si O O Si O O Si O O O O O Si O Si O O O O Si O Si Si O O O O Si O O O Si Si Si O O O Si Si Si Si O Si O O O O O O Si O O Si O O O O O O O O O Si O O Si O O Hf Hf O O O O Hf O Hf O O O O O O O Hf O O O O Hf Hf O O O Hf Hf O O Hf Hf O O O Hf O O O O O O O Hf Hf O Hf O O O O O O O O Hf O Hf O Hf Hf O O Hf O Hf O Hf O Hf Hf O Ba O O O Ba La La O O", "tags": "000101000001100001110101011000110100001110110110101011000011010011101011212221211122111211212222122122212211221122212211112211121211211221221111111111111", "positions_angstrom": [[4.517, 4.554, 6.153], [3.075, 4.313, 6.846], [4.161, 9.939, 6.17], [6.726, 8.442, 12.218], [8.043, 7.101, 6.235], [4.438, 0.713, 10.141], [4.951, 3.144, 5.496], [3.866, 0.668, 8.651], [1.1, 3.578, 8.513], [8.564, 9.489, 8.601], [5.426, 1.963, 6.513], [9.031, 0.241, 10.961], [9.524, 0.868, 13.745], [9.339, 2.092, 8.241], [1.422, 2.11, 6.405], [8.844, 5.83, 5.639], [1.598, 0.598, 6.986], [4.129, 10.132, 15.028], [4.075, 0.638, 11.702], [6.926, 9.038, 10.668], [9.036, 8.365, 6.297], [5.614, 3.486, 13.065], [6.899, 2.22, 7.079], [7.199, 3.149, 13.137], [2.257, 0.732, 8.464], [4.524, 6.265, 10.745], [8.487, 9.384, 10.21], [7.51, 6.721, 7.733], [4.508, 1.939, 7.867], [8.569, 0.456, 6.344], [9.936, 7.57, 13.448], [9.236, 7.196, 12.047], [5.689, 4.797, 7.26], [4.202, 4.825, 11.403], [2.621, 10.382, 5.95], [6.006, 6.187, 8.032], [9.541, 4.578, 6.354], [8.461, 1.982, 6.86], [3.132, 7.143, 10.581], [5.606, 6.084, 9.586], [9.424, 8.162, 10.754], [9.264, 9.726, 7.134], [4.078, 3.644, 12.581], [3.4, 8.13, 11.907], [1.624, 3.633, 6.96], [3.174, 9.739, 11.776], [8.542, 0.494, 12.506], [5.227, 0.574, 5.698], [5.092, 7.554, 11.741], [0.638, 4.596, 6.095], [0.24, 3.66, 12.855], [5.017, 7.252, 7.311], [9.963, 5.793, 11.625], [5.499, 10.158, 14.21], [9.304, 4.631, 7.988], [4.519, 5.859, 5.162], [5.155, 7.275, 5.684], [0.322, 10.137, 7.179], [5.887, 8.602, 13.707], [5.268, 0.353, 12.731], [6.736, 7.377, 5.301], [2.165, 3.003, 17.057], [4.384, 8.617, 5.263], [4.37, 9.854, 7.809], [7.615, 7.066, 12.331], [9.728, 3.465, 10.417], [9.635, 4.189, 11.85], [8.979, 3.137, 5.838], [10.564, 0.667, 18.653], [10.008, 3.449, 8.873], [3.495, 2.132, 12.109], [8.075, 4.207, 12.292], [3.989, 3.304, 21.224], [2.179, 7.103, 18.438], [9.232, 1.894, 20.738], [3.991, 1.932, 22.698], [2.241, 4.422, 20.921], [0.469, 8.458, 19.089], [0.49, 3.308, 21.219], [7.61, 8.258, 19.092], [6.199, 1.547, 18.699], [5.472, 8.109, 16.761], [5.737, 1.894, 20.738], [3.986, 7.192, 22.669], [0.486, 3.148, 19.049], [9.978, 2.305, 16.508], [7.437, 3.182, 19.236], [2.244, 9.679, 20.91], [5.708, 7.322, 18.565], [7.475, 1.714, 12.433], [7.489, 4.753, 22.742], [7.007, 5.839, 18.1], [3.986, 4.75, 22.744], [0.492, 8.562, 21.19], [5.737, 5.9, 22.307], [9.238, 4.419, 20.927], [7.908, 9.528, 12.881], [3.995, 9.988, 22.728], [9.242, 0.638, 22.315], [9.342, 9.525, 18.344], [5.737, 4.42, 20.932], [0.491, 4.753, 22.736], [7.492, 8.559, 21.194], [3.788, 4.254, 17.648], [0.488, 7.192, 22.662], [5.735, 7.147, 20.716], [3.989, 2.828, 19.033], [8.976, 6.384, 18.697], [5.746, 9.677, 20.912], [2.241, 7.152, 20.711], [10.549, 5.017, 15.399], [2.443, 8.089, 16.791], [7.486, 1.934, 22.699], [0.493, 9.99, 22.728], [0.491, 1.933, 22.689], [9.151, 2.267, 18.516], [3.993, 8.56, 21.191], [7.486, 7.193, 22.67], [7.307, 4.449, 16.491], [3.904, 8.466, 19.007], [0.469, 5.877, 18.593], [9.013, 10.097, 16.438], [9.233, 7.149, 20.712], [7.496, 9.989, 22.733], [9.041, 4.485, 17.687], [4.122, 5.94, 18.655], [7.907, 0.518, 18.849], [2.241, 5.9, 22.3], [2.344, 5.506, 16.936], [7.486, 3.306, 21.225], [2.359, 0.373, 17.182], [8.442, 1.311, 15.545], [9.239, 5.9, 22.302], [9.242, 7.628, 17.226], [7.353, 2.243, 17.026], [5.744, 0.638, 22.316], [2.245, 1.896, 20.736], [0.577, 4.401, 17.147], [9.241, 9.677, 20.91], [2.244, 0.638, 22.314], [4.995, 0.295, 17.973], [1.913, 1.619, 18.578], [3.824, 9.525, 16.983], [5.295, 4.229, 16.442], [1.502, 1.818, 14.655], [7.676, 3.158, 14.682], [2.832, 7.496, 13.226], [7.255, 5.981, 15.285], [4.652, 6.434, 14.931], [8.261, 8.06, 15.18], [1.134, 5.76, 13.703], [3.114, 4.196, 13.723], [6.758, 0.262, 14.974]]}, "run_times": ["melt and quench of 2 cells with the learned potential PET-MAD, 64 runs (153 atoms): 1,863 to 4,908 s each on 4 vCPUs (AMD EPYC, Intel Xeon).", "r²SCAN relaxation, 128 runs (153 atoms): 119 to 816 s each on 16 vCPUs (AMD EPYC, Intel Xeon).", "HSE06 single point, 4 runs (153 atoms): 329 to 444 s each on 16 vCPUs (AMD EPYC)."]}